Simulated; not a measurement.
{"formula": "Co2HfGe", "space_group": "Cmcm", "property": "magnetic ground state among collinear orders", "method": {"name": "r²SCAN", "program": "dft", "known_error": "On insulators without a U in our tests, it told rightly whether a magnet has a net moment or is an antiferromagnet in 124 of 135, missed measured ordered moments by 0.4 μB on average, and gave an order to 9 of 22 that really have none. Its competing phases and elements may have used any of our builds. Put on one zero, their energies agreed within 0.13 meV per atom in nine of ten, but about one magnetic run in fifty ended in another state."}, "notes": ["The moments are spins alone, and a site's is that within a sphere whose radius is about 0.4 of its atom's shortest bond.", "The values with spin–orbit coupling rest on a further run, with no atom moved and the spins started along c. All the others leave it out.", "r²SCAN puts the magnetic metals Cr, Fe and Co too low in energy beside many of their compounds, so one that has been made can seem unstable, most of all where that element is among its competing phases."], "caution": "Some of these results are doubtful; see the notes after them.", "values": {"magnetic_order": "antiferromagnetic", "kind_of_order_is_decided_in_this_method": true, "net_moment_μB_per_formula_unit": 0.0, "site_moments_μB": {"Co": [1.35, -1.35]}, "with_spin_orbit": {"sizes_of_spin_moments_μB": {"Co": 1.34}}, "without_it_on_the_same_k_points": {"sizes_of_spin_moments_μB": {"Co": 1.35}}, "list_of_orders": [{"order": "the ground state's order (spins opposed in all of the Co–Co pairs at 2.77 Å, all at 2.83 Å and all at 2.88 Å)", "energy_meV_per_magnetic_atom": -142}, {"order": "spins opposed in all of the Co–Co pairs at 2.77 Å, none at 2.83 Å and all at 2.88 Å", "energy_meV_per_magnetic_atom": -124}, {"order": "spins opposed in half of the Co–Co pairs at 2.77 Å, half at 2.83 Å and half at 2.88 Å", "energy_meV_per_magnetic_atom": -73}, {"order": "spins opposed in all of the Co–Co pairs at 2.77 Å, all at 2.83 Å and none at 2.88 Å", "energy_meV_per_magnetic_atom": -72}, {"order": "parallel spins (1.1 μB on Co)", "energy_meV_per_magnetic_atom": 0}]}, "structure": {"cell": {"a": 3.213, "b": 10.235, "c": 6.902}, "sites": [["Co", "8f", 0, 0.1339, 0.0469], ["Hf", "4c", 0, 0.4679, 0.25], ["Ge", "4c", 0, 0.7415, 0.25]], "relaxed_in": "r²SCAN", "starting_structure": "a calculated one from the Alexandria database"}, "ground_state": {"method": "r²SCAN", "program": "dft", "energy_above_hull_meV_per_atom": 49}, "notes_on_the_results": {"notes": ["By their coarse meshes of k-points, the list's energies can be several meV off.", "Another structure of this formula, one built by analogy with a form of Co₂TiGe, in space group Fm-3m, lies 9 meV per atom below the crystal.", "Spins are opposed in all of the Co–Co pairs at 2.81 Å and in all at 2.94 Å.", "This is the lowest state found from 15 collinear starts. The list's distances and energies, per Co, are from rougher runs with fewer k-points, on the structure relaxed from parallel spins. With the two compared states relaxed and with the full k-points, this state lies 152 meV per Co below parallel spins. The list leaves out further states, from −67 up.", "Calculated moments can open a gap as narrow as this crystal's in one that is really a metal, as r²SCAN's do in TaSe₂, though a real gap may also be wider."]}}